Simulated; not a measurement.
{"formula": "HfZr2Zn", "space_group": "P4/mmm", "property": "Bader charges", "method": {"name": "r²SCAN, with Bader's analysis of the density", "program": "our DFT code", "known_error": "In our tests on over 100 crystals, our DFT code's and VASP's mean charges of an element differed by 0.01 e in the median, and by about 0.3 e at most, in perchlorates, where our DFT code's match a calculation with all the electrons."}, "notes": ["A Bader charge is not an oxidation state: in a salt it's usually smaller, and in an alloy it also counts how the atoms share the space.", "Our own script averages the atoms' charges, and gives any maximum of the density on a bond between two like atoms of a non-metal or metalloid to those atoms.", "Electrons between the atoms, as in an electride, count as an atom's unless the density has a maximum there.", "The values leave out spin–orbit coupling."], "structure": {"cell": {"a": 3.212, "c": 8.07}, "sites": [["Hf", "1a", 0, 0, 0], ["Zr", "2h", 0.5, 0.5, 0.2719], ["Zn", "1b", 0, 0, 0.5]], "relaxed_in": "r²SCAN", "starting_structure": "a calculated one from the Alexandria database"}, "values": {"mean_charges_e": {"Hf": 0.05, "Zr": 0.54, "Zn": -1.13}, "mean_basin_volumes_Å3": {"Hf": 22.5, "Zr": 19.8, "Zn": 21.1}}, "ground_state": {"method": "r²SCAN", "program": "our DFT code", "energy_above_hull_meV_per_atom": 34, "magnetic_order": "none"}, "run_times": {"this_property": ["Our DFT code, r²SCAN single point with Bader charges (4 atoms, 2,560 k-points): 20 s on 4 vCPUs (AMD EPYC)."]}}